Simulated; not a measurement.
{"subject": "GaP with Sn on 6.25% of the Ga sites (1.5×10²¹ cm⁻³)", "series": ["Dopants on 6.25% of the Ga sites of GaP (1.5×10²¹ cm⁻³)", "Sn on Ga in GaP"], "host": {"name": "GaP", "space_group": "F-43m", "conventional_vectors_ang": {"a": [5.452, 0.0, 0.0], "b": [0.0, 5.452, 0.0], "c": [0.0, 0.0, 5.452]}, "about": "Its lattice was relaxed beforehand in our DFT code, with r²SCAN.", "conduction_edge_at": "0.86 of the way from Γ to X", "valence_edge_at": "Γ"}, "cell": {"about": "One neutral dopant in a periodic cell with the undoped lattice, so the dopants form an ordered array, all of them substitutional, with no pairs, clusters or compensating defects. It doesn't show whether so much can be dissolved, or how much of it would be active in a real sample. In particular, one neutral dopant can't form a negative DX centre by taking another's electron.", "formula": "Ga15P16Sn", "nearest_dopants_apart_ang": 9.4, "vectors_ang": [[-5.452, 5.452, 5.452], [5.452, -5.452, 5.452], [5.452, 5.452, -5.452]]}, "structure": {"method": "r²SCAN in VASP 6.6.1 (our patched build), on a k-mesh of 3×3×3, through Γ, with our own optimiser. PBEsol first relaxed 6 starts with no symmetry in a cell of 64 atoms: the dopant on its site, with its neighbours moved out or in, with a bond broken in either of two ways, and shaken. r²SCAN then relaxed the lowest few there, each with the symmetry that it nearly had, and the best once more with no symmetry and a bond stretched. The lowest, and up to three others that might be lower at this concentration, were then relaxed in this cell. A form with less symmetry is taken only if it's lower by about 0.03 eV. In r²SCAN, a dopant whose valence differs from the replaced atom's began with a moment, and unless one is given lost it, or was lower without it. A hybrid's own relaxation, which wasn't run, might trap a carrier that this leaves free.", "site": "Ga site, beside 4 P", "point_group": "-43m", "keeps_the_site's_symmetry": true, "dopant's_move_ang": 0.0, "bonds_ang": ["P 2.508", "P 2.508", "P 2.508", "P 2.508"], "the_replaced_atom's_bonds_ang": ["P 2.361", "P 2.361", "P 2.361", "P 2.361"], "atoms_near_the_dopant_ang": ["Sn 0.000 0.000 0.000", "P -1.448 -1.448 1.448", "P -1.448 1.448 -1.448", "P 1.448 1.448 1.448", "P 1.448 -1.448 -1.448", "Ga 0.018 -2.755 2.755", "Ga 0.018 2.755 -2.755", "Ga -2.755 0.018 2.755", "Ga 2.755 2.755 -0.018", "Ga 2.755 -0.018 2.755", "Ga -2.755 2.755 0.018", "Ga -0.018 2.755 2.755", "Ga -0.018 -2.755 -2.755", "Ga 2.755 0.018 -2.755", "Ga 2.755 -2.755 0.018", "Ga -2.755 -0.018 -2.755", "Ga -2.755 -2.755 -0.018"]}, "lattice_strain": {"method": "r²SCAN in VASP 6.6.1 (our patched build): the doped cell's stress, less the undoped cell's and corrected for the plane waves' cutoff and the forces left on its atoms, over the host's stiffness. This is the strain that would free the cell, to first order, averaged over the dopant's orientations. It includes the free carriers' own effect. The bands below are at the undoped lattice, and the gap's further change is the undoped host's under this strain, in r²SCAN.", "known_error": "Against measured lattices, for 17 dopants in Si, Ge, diamond, GaAs, GaSb and two oxides, the median error in the strain over the dopants' density was 0.25 Å³, or 9%, with every sign right, which passed our check. In those oxides, Nb's in SrTiO₃ was 1% too large, and Sn's in In₂O₃ 37% too small. It has no layered host. ", "mean_linear_strain_percent": 0.507, "linear_strain_over_the_dopants'_density_ang3": 3.28, "gap's_further_change_eV": 0.025}, "bands": {"method": "Each method is a self-consistent run in VASP 6.6.1 (our patched build) on the structure above, with a Gaussian smearing of 0.08 eV and no spin–orbit coupling. Our own script unfolds its orbitals by projecting them on the host's Bloch states. A doped cell's band edge is where most of the weight of the host's edge state has gone, so the dopant's own states may lie in the gap beyond it. Where the dopant splits degenerate states, an edge or valley is the mean of those that fold onto one k-point of the cell. Changes are from the same cell with no dopant, and an edge's own shift is against the mean potential at the cores of the host's atoms beyond the dopant's neighbours. A share on an atom is that of the weight within all the atoms' spheres. Carriers count as free where over half of their orbital (or 35%, if that gives a whole number of them) lies on the host's few states nearest the edge, or nearly all on its nearest dozen, and the edge itself holds some. Two filled orbitals that share one such state evenly count as one. The plane waves reach 430 eV, with the PAW files Ga_d_GW, P_GW and Sn_d. The undoped host's Fermi surface for that many carriers comes from fine k-meshes of its primitive cell, in the same method, at 0 K, and gives the rigid bands' values. The unfolded band's shift and slope at 4 pairs of k-points then give the values with the dopant, and those with the same carriers in a uniform background in its place. Those points lie away from the array's Bragg planes, on HSE06's surface for the nearest of 0.5, 1, 2 or 3 carriers in the cell. An ordered array also slows an orbital just by mixing in the host's states that it folds nearby, as a random alloy wouldn't. So the slope is divided by that which the same mixture of up to 14 of the nearest would have in the rigid bands. The Fermi level and the edges keep the array's repulsion between those states, except among nearly level ones, whose mean is taken. The optical mass is ne²/ε₀ωp², with ωp unscreened, so a measured plasma edge lies lower by about √ε∞. It has no enhancement by phonons. None of these functionals has the carriers' dynamical screening, which narrows a real doped crystal's gap, and only the hybrid has part of their exchange.", "known_error": "The masses missed our check against measured plasma energies: for 10 pairs of host and dopant, HSE06's median error was 32%, and the meta-GGAs' 19 to 34%. In HSE06, Mo in In₂O₃ got no mass, and counts as a miss. P in Ge was within 1%, Sn in In₂O₃ about 10% too light, C in GaAs 45% too heavy, and Nb in SrTiO₃ 65% too light. Two labs' masses for Al in ZnO themselves differ by a factor of 1.8. The rise of the absorption edge, or of the Fermi level over the valence edge, missed our check: for 10 donors in oxides and GaN, HSE06's was always above the measured one, by a median of 0.24 eV, or 82%, and the meta-GGAs' by 0.23 to 0.29 eV. It had the right order in 39 of the 41 pairs of one lab's samples that differ by over 0.05 eV. The gap's narrowing by carriers missed our check: for Si in β-Ga₂O₃ and Zn in GaAs, HSE06 gave only about 12% of that inferred from measurements, and the meta-GGAs about 5%. In our tests on F in ZnO and Al in Si, a cutoff of 620 eV with finer grids moved the meta-GGAs' change of gap, Fermi level and mass by at most 1%. For Al in 54 atoms of Si, a finer k-mesh moved HSE06's by 3%, 1% and under 1%. The array's shape matters. For 147 dopants in two shapes of cell, scaled to one concentration, r²SCAN's change of gap differed by a median of 0.012 eV (28% of it), and for one in ten by over 0.04 eV, or more than its own size. Between two shapes of cell, for 120 donors and acceptors in r²SCAN, the dopant's effect on the Fermi level differed by a median of 0.006 eV (2% of its depth), and for one in ten by over 0.04 eV (9%). Its effect on the mass differed by under 4% of the mass for nine in ten. ", "HSE06, a screened hybrid": {"k_mesh": "2×2×2, shifted off Γ", "spin": "It was run without spin.", "outcome": "Each dopant gives 1 free electron to the host's conduction band, or 1.5×10²¹ cm⁻³.", "undoped_gap_eV": 2.263, "gap_change_eV": -0.109, "conduction_edge": {"shift_eV": -0.181, "weight_kept_percent": 96, "on_the_dopant_percent": 10.0}, "valence_edge": {"shift_eV": -0.072, "weight_kept_percent": 99, "on_the_dopant_percent": 1.5}, "next_valleys": [{"band": "conduction", "at": "L", "from_the_edge_when_undoped_eV": 0.238, "change_eV": 0.036}, {"band": "conduction", "at": "Γ", "from_the_edge_when_undoped_eV": 0.505, "change_eV": 0.042}], "free_electrons": {"with_the_dopant": {"fermi_level_above_the_conduction_edge_eV": 0.327, "fermi_level_above_the_valence_edge_eV": 2.48, "optical_mass_in_electron_masses": 0.41, "unscreened_plasma_energy_eV": 2.28}, "undoped_in_a_uniform_background": {"gap_change_eV": -0.061, "fermi_level_above_the_conduction_edge_eV": 0.354, "optical_mass_in_electron_masses": 0.403, "unscreened_plasma_energy_eV": 2.3}, "undoped_with_rigid_bands": {"fermi_level_above_the_conduction_edge_eV": 0.336, "optical_mass_in_electron_masses": 0.409, "unscreened_plasma_energy_eV": 2.28, "states_at_the_fermi_level_per_eV_cm3": 8.9e+21}}, "band_at_the_fermi_surface": {"slope_over_the_undoped_band's": 1.0, "at_each_pair_of_k_points": [0.96, 1.0, 1.01, 1.01], "with_only_the_seven_nearest_put_down_to_the_array": 0.98, "with_the_array's_own_slowing": 0.96, "weight_kept_percent": 88, "on_the_dopant_percent": 12.0, "mostly_in_its_shell": "s", "on_the_replaced_atom_when_undoped_percent": 3.8}}, "r²SCAN, a meta-GGA": {"k_mesh": "6×6×6, shifted off Γ", "spin": "It was started with a moment, and lost it.", "outcome": "Each dopant gives 1 free electron to the host's conduction band, or 1.5×10²¹ cm⁻³.", "undoped_gap_eV": 1.848, "gap_change_eV": -0.069, "conduction_edge": {"shift_eV": -0.138, "weight_kept_percent": 95, "on_the_dopant_percent": 10.0}, "valence_edge": {"shift_eV": -0.068, "weight_kept_percent": 99, "on_the_dopant_percent": 1.5}, "next_valleys": [{"band": "conduction", "at": "L", "from_the_edge_when_undoped_eV": 0.186, "change_eV": 0.013}, {"band": "conduction", "at": "Γ", "from_the_edge_when_undoped_eV": 0.485, "change_eV": 0.009}], "free_electrons": {"with_the_dopant": {"fermi_level_above_the_conduction_edge_eV": 0.294, "fermi_level_above_the_valence_edge_eV": 2.073, "optical_mass_in_electron_masses": 0.406, "unscreened_plasma_energy_eV": 2.29}, "undoped_in_a_uniform_background": {"gap_change_eV": -0.019, "fermi_level_above_the_conduction_edge_eV": 0.313, "optical_mass_in_electron_masses": 0.399, "unscreened_plasma_energy_eV": 2.31}, "undoped_with_rigid_bands": {"fermi_level_above_the_conduction_edge_eV": 0.309, "optical_mass_in_electron_masses": 0.4, "unscreened_plasma_energy_eV": 2.31, "states_at_the_fermi_level_per_eV_cm3": 9.7e+21}, "rigid_bands'_change_with_spin_orbit_coupling": {"fermi_level's_depth_eV": 0.0, "optical_mass_percent": 0}}, "band_at_the_fermi_surface": {"slope_over_the_undoped_band's": 0.99, "at_each_pair_of_k_points": [0.97, 0.98, 0.99, 0.99], "with_only_the_seven_nearest_put_down_to_the_array": 0.96, "with_the_array's_own_slowing": 0.94, "weight_kept_percent": 89, "on_the_dopant_percent": 12.0, "mostly_in_its_shell": "s", "on_the_replaced_atom_when_undoped_percent": 3.8}}, "TASK, a meta-GGA made for band gaps": {"k_mesh": "6×6×6, shifted off Γ", "spin": "It was started with a moment, and lost it.", "outcome": "Each dopant gives 1 free electron to the host's conduction band, or 1.5×10²¹ cm⁻³.", "undoped_gap_eV": 2.369, "gap_change_eV": -0.141, "conduction_edge": {"shift_eV": -0.203, "weight_kept_percent": 80, "on_the_dopant_percent": 13.0, "split_between": [{"shift_eV": -0.214, "weight_percent": 78}, {"shift_eV": 0.141, "weight_percent": 21}]}, "valence_edge": {"shift_eV": -0.063, "weight_kept_percent": 99, "on_the_dopant_percent": 1.5}, "next_valleys": [{"band": "conduction", "at": "L", "from_the_edge_when_undoped_eV": 0.239, "change_eV": 0.041}, {"band": "conduction", "at": "Γ", "from_the_edge_when_undoped_eV": 0.808, "change_eV": -0.006}], "free_electrons": {"with_the_dopant": {"fermi_level_above_the_conduction_edge_eV": 0.286, "fermi_level_above_the_valence_edge_eV": 2.514, "optical_mass_in_electron_masses": 0.408, "unscreened_plasma_energy_eV": 2.28}, "undoped_in_a_uniform_background": {"gap_change_eV": -0.051, "fermi_level_above_the_conduction_edge_eV": 0.33, "optical_mass_in_electron_masses": 0.393, "unscreened_plasma_energy_eV": 2.33}, "undoped_with_rigid_bands": {"fermi_level_above_the_conduction_edge_eV": 0.314, "optical_mass_in_electron_masses": 0.396, "unscreened_plasma_energy_eV": 2.32, "states_at_the_fermi_level_per_eV_cm3": 9.7e+21}}, "band_at_the_fermi_surface": {"slope_over_the_undoped_band's": 0.97, "at_each_pair_of_k_points": [0.95, 0.96, 0.98, 0.98], "with_only_the_seven_nearest_put_down_to_the_array": 0.91, "with_the_array's_own_slowing": 0.84, "weight_kept_percent": 72, "on_the_dopant_percent": 16.0, "mostly_in_its_shell": "s", "on_the_replaced_atom_when_undoped_percent": 3.7}, "notes": ["The mass with the dopant is rough, and may change much with the cell, since the band keeps only 70% of its weight at the sampled k-points."]}, "LAK, a meta-GGA made for gaps and bonding": {"k_mesh": "6×6×6, shifted off Γ", "spin": "It was started with a moment, and lost it.", "outcome": "Each dopant gives 1 free electron to the host's conduction band, or 1.5×10²¹ cm⁻³.", "undoped_gap_eV": 2.241, "gap_change_eV": -0.063, "conduction_edge": {"shift_eV": -0.135, "weight_kept_percent": 93, "on_the_dopant_percent": 11.0}, "valence_edge": {"shift_eV": -0.072, "weight_kept_percent": 99, "on_the_dopant_percent": 1.5}, "next_valleys": [{"band": "conduction", "at": "L", "from_the_edge_when_undoped_eV": 0.234, "change_eV": 0.006}, {"band": "conduction", "at": "Γ", "from_the_edge_when_undoped_eV": 0.657, "change_eV": -0.014}], "free_electrons": {"with_the_dopant": {"fermi_level_above_the_conduction_edge_eV": 0.282, "fermi_level_above_the_valence_edge_eV": 2.46, "optical_mass_in_electron_masses": 0.44, "unscreened_plasma_energy_eV": 2.2}, "undoped_in_a_uniform_background": {"gap_change_eV": -0.001, "fermi_level_above_the_conduction_edge_eV": 0.306, "optical_mass_in_electron_masses": 0.429, "unscreened_plasma_energy_eV": 2.23}, "undoped_with_rigid_bands": {"fermi_level_above_the_conduction_edge_eV": 0.308, "optical_mass_in_electron_masses": 0.429, "unscreened_plasma_energy_eV": 2.23, "states_at_the_fermi_level_per_eV_cm3": 9.9e+21}}, "band_at_the_fermi_surface": {"slope_over_the_undoped_band's": 0.98, "at_each_pair_of_k_points": [0.94, 0.97, 0.99, 0.99], "with_only_the_seven_nearest_put_down_to_the_array": 0.95, "with_the_array's_own_slowing": 0.92, "weight_kept_percent": 85, "on_the_dopant_percent": 14.0, "mostly_in_its_shell": "s", "on_the_replaced_atom_when_undoped_percent": 3.8}}, "agreement": "The methods agree on the number of free carriers. At the undoped lattice the gap narrows in HSE06, r²SCAN, TASK and LAK. Against the rigid bands', the optical mass changes by no more than 8% in HSE06, r²SCAN, TASK and LAK."}, "run_times": ["PBEsol relaxation of a doped cell in VASP, 6 runs (64 atoms): 178 to 394 s each on 8 vCPUs (AMD EPYC, Intel Xeon).", "r²SCAN relaxation of a doped cell in VASP, 2 runs (64 atoms): 878 to 3,623 s each on 32 vCPUs (AMD EPYC, Intel Xeon).", "r²SCAN relaxation of a doped cell in VASP (32 atoms): 781 s on 8 vCPUs (Intel Xeon).", "r²SCAN bands of the doped cell in VASP (32 atoms): 573 s on 16 vCPUs (AMD EPYC).", "r²SCAN relaxation of a doped cell in VASP (32 atoms): 260 s on 16 vCPUs (AMD EPYC).", "r²SCAN stress of the doped cell in VASP (32 atoms): 1,126 s on 16 vCPUs (Intel Xeon).", "r²SCAN stress of the undoped cell in VASP (32 atoms): 496 s on 16 vCPUs (AMD EPYC).", "r²SCAN bands of the doped cell in VASP (32 atoms): 760 s on 32 vCPUs (AMD EPYC).", "r²SCAN bands of the undoped cell in VASP (32 atoms): 999 s on 16 vCPUs (Intel Xeon).", "r²SCAN bands of the undoped cell with carriers in a uniform background in VASP (32 atoms): 832 s on 16 vCPUs (Intel Xeon).", "TASK bands of the doped cell in VASP (32 atoms): 488 s on 32 vCPUs (AMD EPYC).", "TASK bands of the undoped cell in VASP (32 atoms): 582 s on 16 vCPUs (Intel Xeon).", "TASK bands of the undoped cell with carriers in a uniform background in VASP (32 atoms): 576 s on 16 vCPUs (Intel Xeon).", "LAK bands of the doped cell in VASP (32 atoms): 886 s on 32 vCPUs (AMD EPYC).", "LAK bands of the undoped cell in VASP (32 atoms): 615 s on 16 vCPUs (AMD EPYC).", "LAK bands of the undoped cell with carriers in a uniform background in VASP (32 atoms): 729 s on 16 vCPUs (AMD EPYC).", "HSE06 bands of the doped cell in VASP (32 atoms): 1,600 s on 32 vCPUs (AMD EPYC).", "HSE06 bands of the undoped cell in VASP (32 atoms): 2,128 s on 32 vCPUs (Intel Xeon).", "HSE06 bands of the undoped cell with carriers in a uniform background in VASP (32 atoms): 1,823 s on 32 vCPUs (Intel Xeon)."]}